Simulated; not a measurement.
{"material": "amorphous SiO₂/largely crystalline HfO₂ with an oxide layer of 50% Nd and 50% Sc", "family": "dipole layers between amorphous silica and largely crystalline hafnia", "design": {"dopant": "Sc", "codopant": "Nd", "share": 50}, "added_cations_1e14_per_cm2": {"Nd": 3.63, "Sc": 3.63}, "method": "Learned potentials made this structure. NEP89 quenched the two films, and PET-MAD relaxed them, and then, with every mass set to 25 u, melted the middle of the stack at 5000 K, held it at 3200 K for 4.5 ps, cooled it to 1400 K in 9 ps and then to 100 K, and relaxed it. r²SCAN in our DFT code at 500 eV (PAW, Γ point, dipole correction) then relaxed it for up to 12 steps, towards 0.12 eV/Å. Atoms tagged 0 stayed where the potentials put them, and those tagged 2 moved as one body. The undoped stacks' and crystalline oxides' values were calculated beforehand in our DFT code, with the same PAW files. A threshold shift is the vacuum step of a blank, which is the same stack with a layer of HfO₂, less this stack's. The learned potential is poor for open 4f shells, so it melted La in place of Nd, and only the DFT relaxation tells the two apart. There Nd is trivalent, with its 4f electrons held in the core, so their levels are left out of the gap.", "check_against_measurements": "This method missed its check: for six elements, differences between mean shifts were 0.32 V off, where 0.25 was allowed and predicting no change gives 0.44. That supports a large change's direction, and not its size. The other quantities are unchecked. No measured shift was compared for Nd. Measured with Sc alone, in other stacks: −0.05 V for a whole film of its oxide, with fixed charge taken out (Adachi et al., ECS Transactions 11(4), 157, 2007).", "limits": "There is no silicon channel, gate metal or fixed charge, and the layer was put at the interface by hand. The potentials have no explicit long-range electrostatics. PET-MAD's energies favour large dipoles more than r²SCAN's do, so it probably exaggerates differences between layers. The slab's free faces can set its gap. The melt's height is fixed by an assumed volume for each oxide, which the added thickness mostly repeats.", "note": "This is one small glass. Its step scatters from glass to glass by 0.6 to 1.2 V, depending on the layer, so only the mean of many is a prediction. A state's shares are as our DFT code divides it among the atoms, and another division would give other shares.", "caution": "Some of these results are doubtful; see the notes after them.", "zero_of_the_shifts": "The blank only adds HfO₂ to HfO₂, which should shift nothing, yet its vacuum step lies 0.26 ± 0.05 V from that of the stack with no layer, for an unknown cause. So the zero of these shifts is unsure by about that much, and those from the blank were mostly more negative than the measured ones.", "threshold_shift_of_all_cells_V": {"mean": -0.433, "standard_error": 0.063, "cells": 128, "mean_from_the_stack_with_no_layer": -0.168}, "r2SCAN": {"vacuum_step_hafnia_less_silica_eV": -0.652, "slab_gap_eV": 4.269, "highest_filled_state_shares": {"Si": 0.03, "O": 0.95, "Hf": 0.01, "Sc": 0.01, "Nd": 0.01}, "lowest_empty_state_shares": {"Si": 0.01, "O": 0.41, "Hf": 0.55, "Sc": 0.01, "Nd": 0.02}, "threshold_shift_V": -0.753, "largest_force_left_eV_per_angstrom": 0.086, "dopants": {"Nd": {"effective_coordination_number": 6.1, "oxygen_bond_angstrom": 2.464, "share_of_its_oxygens_on_Si": 0.5, "share_of_its_oxygens_on_Hf": 0.55}, "Sc": {"effective_coordination_number": 4.91, "oxygen_bond_angstrom": 2.076, "share_of_its_oxygens_on_Si": 0.42, "share_of_its_oxygens_on_Hf": 0.58}}, "Si_O_Si_bridges": 42, "oxygens_on_one_Si": 12, "O_O_bonds": 0}, "structure_from_the_learned_potentials": {"cell_angstrom": [10.5, 10.5, 29.0], "elements": "Si O Si O O Si Si O Si O O O O Si O Si O O O O Si O Si O O Si Si Si O O O O Si O O Si O O O Si O O O Si O Si O O O O O O O Si Si O O O O O O O Si Si Si O Si O O Si O O O Hf O O O Hf Hf O Hf O O O O O O O O O O Hf O O O Hf O O O Hf O O O O O Hf O O O Hf O Hf O Hf Hf O Hf O O O O O Hf Hf O Hf Hf O O O Hf O Hf Hf O O Hf O O O Hf O Hf Hf O O O Sc O O Nd Sc O O O Sc O Sc Nd O Nd Nd O O", "tags": "00001100011011111111101000011110101011010100110101001100111000000000110012211121221212212221111111212211222122122122121112221111221221122122211111111111111111111111", "positions_angstrom": [[4.75, 7.036, 8.795], [2.42, 5.132, 6.049], [0.911, 1.338, 6.314], [9.968, 1.146, 5.545], [8.305, 1.43, 12.293], [7.188, 5.542, 9.446], [4.015, 5.354, 6.426], [6.361, 6.863, 9.005], [9.177, 10.267, 5.978], [10.201, 8.103, 9.914], [9.243, 9.628, 17.484], [8.077, 5.046, 8.147], [1.222, 4.829, 13.476], [4.836, 2.414, 13.396], [4.705, 5.689, 12.048], [9.883, 8.716, 11.412], [3.414, 4.378, 10.221], [8.428, 9.511, 11.255], [4.449, 0.304, 9.368], [2.153, 8.998, 9.345], [1.951, 4.7, 9.6], [4.184, 5.686, 8.035], [3.595, 9.489, 9.966], [8.884, 2.545, 8.259], [4.571, 6.675, 5.638], [6.017, 2.934, 6.401], [1.333, 4.062, 6.642], [8.244, 0.59, 10.92], [9.58, 7.404, 12.329], [7.551, 6.277, 13.428], [5.249, 0.895, 13.705], [9.097, 10.41, 7.618], [0.407, 4.105, 12.319], [2.568, 8.235, 5.657], [6.075, 4.499, 10.003], [8.727, 3.839, 7.286], [0.584, 9.53, 12.056], [6.965, 1.051, 9.986], [7.56, 3.459, 6.197], [8.604, 6.127, 12.21], [10.188, 4.301, 6.649], [3.539, 9.662, 11.573], [1.618, 2.688, 5.808], [0.97, 7.788, 9.01], [1.607, 6.298, 9.283], [9.444, 1.74, 13.447], [4.386, 8.223, 7.734], [0.227, 2.462, 12.616], [6.209, 0.022, 7.653], [9.62, 0.899, 10.069], [0.701, 8.116, 7.476], [10.209, 9.089, 5.457], [0.9, 4.215, 10.752], [4.828, 4.4, 11.073], [6.171, 10.5, 6.023], [0.667, 1.459, 7.913], [8.078, 6.014, 10.691], [5.118, 3.004, 11.859], [4.292, 7.872, 10.12], [5.818, 1.536, 5.562], [7.659, 10.104, 5.448], [1.819, 3.884, 8.164], [4.148, 8.184, 6.112], [5.887, 1.155, 8.763], [1.2, 8.951, 6.171], [4.926, 4.071, 6.009], [9.696, 1.158, 8.504], [5.078, 9.391, 5.522], [9.409, 4.752, 12.478], [6.554, 7.171, 14.4], [1.77, 10.483, 6.183], [5.759, 2.565, 7.972], [2.788, 7.237, 13.405], [4.161, 2.57, 23.128], [0.16, 9.574, 21.54], [7.971, 4.467, 16.145], [6.509, 2.569, 17.716], [5.269, 9.666, 19.333], [6.827, 7.82, 22.025], [2.899, 7.586, 16.218], [4.163, 6.069, 23.127], [3.018, 0.821, 23.55], [1.314, 0.791, 19.931], [5.46, 7.819, 23.498], [9.28, 7.9, 19.538], [0.163, 6.072, 21.54], [5.411, 9.573, 21.542], [1.267, 4.28, 19.815], [0.208, 4.32, 23.495], [7.937, 2.57, 21.736], [7.939, 6.071, 21.735], [2.269, 4.244, 17.97], [6.257, 4.307, 19.801], [6.559, 7.892, 19.898], [6.577, 6.147, 17.981], [2.497, 7.626, 18.163], [4.091, 8.008, 19.328], [3.661, 5.666, 18.449], [8.267, 4.321, 23.548], [10.322, 6.104, 19.437], [5.408, 2.572, 21.541], [3.019, 7.821, 23.549], [3.73, 2.794, 18.219], [9.318, 0.71, 19.537], [0.158, 2.569, 21.537], [9.412, 2.569, 23.124], [3.016, 4.321, 23.552], [6.626, 0.861, 19.761], [5.458, 4.32, 23.497], [9.415, 9.57, 23.128], [1.237, 2.376, 17.918], [9.412, 6.069, 23.125], [0.211, 0.822, 23.497], [7.805, 4.419, 18.124], [1.576, 4.321, 22.024], [2.689, 9.572, 21.738], [2.651, 0.879, 18.374], [5.411, 6.07, 21.54], [10.439, 7.939, 15.228], [1.578, 9.543, 18.015], [9.202, 4.345, 19.667], [8.269, 0.822, 23.552], [4.163, 9.571, 23.126], [6.826, 0.821, 22.026], [4.168, 10.262, 17.552], [10.496, 9.54, 19.356], [5.296, 6.263, 19.446], [6.652, 9.529, 17.877], [2.686, 2.572, 21.739], [2.69, 6.07, 21.738], [5.328, 2.46, 19.385], [5.459, 0.822, 23.499], [1.575, 0.82, 22.023], [1.852, 8.302, 14.758], [1.292, 7.774, 19.904], [7.938, 9.571, 21.744], [1.578, 7.821, 22.024], [4.055, 0.817, 19.837], [8.269, 7.818, 23.551], [0.21, 7.822, 23.496], [6.825, 4.321, 22.024], [8.99, 2.584, 17.863], [7.905, 0.791, 17.984], [10.346, 2.532, 19.405], [3.235, 2.665, 13.557], [5.747, 8.313, 13.494], [1.85, 4.485, 16.067], [9.09, 9.482, 15.452], [7.45, 8.155, 15.423], [7.523, 0.689, 15.924], [2.083, 0.672, 12.791], [4.297, 7.723, 12.273], [5.581, 3.378, 14.483], [9.098, 6.063, 17.751], [5.421, 6.304, 15.093], [7.218, 2.778, 15.486], [8.928, 2.861, 14.454], [7.839, 7.802, 18.095], [10.105, 5.252, 15.48], [9.959, 0.4, 14.201], [3.532, 5.043, 14.458], [5.325, 9.922, 15.45], [1.14, 6.118, 17.914], [2.7, 10.047, 14.64]]}, "structure_after_r2SCAN": {"cell_angstrom": [10.5, 10.5, 29.0], "elements": "Si O Si O O Si Si O Si O O O O Si O Si O O O O Si O Si O O Si Si Si O O O O Si O O Si O O O Si O O O Si O Si O O O O O O O Si Si O O O O O O O Si Si Si O Si O O Si O O O Hf O O O Hf Hf O Hf O O O O O O O O O O Hf O O O Hf O O O Hf O O O O O Hf O O O Hf O Hf O Hf Hf O Hf O O O O O Hf Hf O Hf Hf O O O Hf O Hf Hf O O Hf O O O Hf O Hf Hf O O O Sc O O Nd Sc O O O Sc O Sc Nd O Nd Nd O O", "tags": "00001100011011111111101000011110101011010100110101001100111000000000110012211121221212212221111111212211222122122122121112221111221221122122211111111111111111111111", "positions_angstrom": [[4.75, 7.036, 8.795], [2.42, 5.132, 6.049], [0.911, 1.338, 6.314], [9.968, 1.146, 5.545], [8.24, 1.453, 12.263], [7.145, 5.516, 9.407], [4.015, 5.354, 6.426], [6.361, 6.863, 9.005], [9.177, 10.267, 5.978], [10.229, 8.151, 9.941], [8.751, 9.626, 17.229], [8.077, 5.046, 8.147], [0.904, 5.022, 13.34], [4.54, 2.528, 13.222], [4.718, 5.71, 11.909], [9.87, 8.616, 11.469], [3.338, 4.37, 10.198], [8.479, 9.507, 11.339], [4.437, 0.326, 9.343], [2.145, 9.003, 9.294], [1.88, 4.692, 9.598], [4.184, 5.686, 8.035], [3.573, 9.513, 9.929], [8.884, 2.545, 8.259], [4.571, 6.675, 5.638], [6.017, 2.934, 6.401], [1.333, 4.062, 6.642], [8.252, 0.57, 10.921], [9.528, 7.252, 12.278], [7.43, 6.273, 13.393], [4.57, 0.936, 13.492], [9.097, 10.41, 7.618], [0.233, 4.091, 12.249], [2.568, 8.235, 5.657], [6.023, 4.462, 9.899], [8.727, 3.839, 7.286], [0.59, 9.274, 12.287], [6.981, 0.992, 9.966], [7.56, 3.459, 6.197], [8.467, 6.04, 12.17], [10.188, 4.301, 6.649], [3.429, 9.69, 11.518], [1.618, 2.688, 5.808], [0.97, 7.788, 9.01], [1.563, 6.291, 9.276], [9.38, 1.745, 13.432], [4.386, 8.223, 7.734], [0.177, 2.443, 12.603], [6.209, 0.022, 7.653], [9.632, 0.867, 10.07], [0.701, 8.116, 7.476], [10.209, 9.089, 5.457], [0.789, 4.183, 10.698], [4.781, 4.401, 10.977], [6.171, 10.5, 6.023], [0.667, 1.459, 7.913], [7.988, 6.035, 10.651], [5.05, 2.983, 11.719], [4.285, 7.911, 10.09], [5.818, 1.536, 5.562], [7.659, 10.104, 5.448], [1.819, 3.884, 8.164], [4.148, 8.184, 6.112], [5.887, 1.155, 8.763], [1.2, 8.951, 6.171], [4.926, 4.071, 6.009], [9.696, 1.158, 8.504], [5.078, 9.391, 5.522], [9.166, 4.592, 12.331], [6.332, 7.154, 14.293], [1.77, 10.483, 6.183], [5.759, 2.565, 7.972], [2.59, 7.162, 13.074], [3.546, 2.53, 22.771], [-0.454, 9.534, 21.182], [7.553, 4.5, 15.855], [5.993, 2.523, 17.387], [4.69, 9.624, 18.964], [6.212, 7.78, 21.668], [2.218, 7.332, 15.748], [3.549, 6.029, 22.77], [2.403, 0.781, 23.192], [0.742, 0.741, 19.57], [4.845, 7.779, 23.14], [8.705, 7.886, 19.22], [-0.452, 6.032, 21.182], [4.797, 9.533, 21.184], [0.683, 4.241, 19.486], [-0.406, 4.28, 23.137], [7.322, 2.53, 21.379], [7.325, 6.031, 21.377], [1.739, 4.155, 17.67], [5.662, 4.271, 19.451], [5.947, 7.87, 19.542], [5.992, 6.111, 17.638], [1.895, 7.541, 17.692], [3.52, 7.983, 18.805], [3.065, 5.628, 18.11], [7.653, 4.281, 23.19], [9.748, 6.085, 19.103], [4.794, 2.532, 21.184], [2.405, 7.781, 23.192], [3.192, 2.735, 17.876], [8.746, 0.685, 19.238], [-0.457, 2.529, 21.18], [8.798, 2.529, 22.767], [2.402, 4.281, 23.195], [6.053, 0.815, 19.426], [4.844, 4.28, 23.14], [8.801, 9.53, 22.77], [0.675, 2.32, 17.585], [8.798, 6.029, 22.767], [-0.404, 0.782, 23.139], [7.234, 4.417, 17.798], [0.961, 4.281, 21.666], [2.075, 9.532, 21.38], [2.096, 0.824, 18.015], [4.797, 6.03, 21.183], [10.028, 7.893, 14.981], [1.056, 9.482, 17.659], [8.622, 4.304, 19.315], [7.655, 0.782, 23.195], [3.548, 9.531, 22.769], [6.211, 0.781, 21.669], [3.662, 10.282, 17.171], [9.954, 9.498, 19.013], [4.702, 6.244, 19.084], [6.101, 9.527, 17.512], [2.072, 2.532, 21.382], [2.076, 6.03, 21.38], [4.778, 2.414, 19.028], [4.845, 0.782, 23.142], [0.961, 0.78, 21.665], [1.367, 8.266, 14.176], [0.729, 7.692, 19.509], [7.323, 9.531, 21.386], [0.963, 7.781, 21.666], [3.476, 0.758, 19.486], [7.654, 7.778, 23.194], [-0.404, 7.782, 23.138], [6.211, 4.281, 21.666], [8.44, 2.532, 17.495], [7.371, 0.753, 17.702], [9.776, 2.494, 19.054], [2.962, 2.94, 13.24], [5.682, 8.39, 13.374], [1.45, 4.371, 15.779], [8.748, 9.461, 15.242], [7.156, 8.031, 15.434], [7.104, 0.62, 15.584], [2.135, 0.729, 12.771], [4.22, 7.683, 12.194], [5.324, 3.354, 14.35], [8.517, 6.08, 17.465], [5.06, 6.367, 14.809], [7.01, 2.739, 15.248], [8.846, 2.862, 14.426], [7.28, 7.766, 17.725], [9.766, 5.371, 15.371], [9.819, 0.367, 14.143], [3.122, 5.15, 14.32], [4.96, 9.923, 15.228], [0.512, 6.004, 17.506], [2.443, 9.874, 14.477]]}, "notes_on_the_results": {"known_limit": "Where our DFT code holds a lanthanide's 4f shell in the core, it uses pslibrary's PAW files with an added f projector. That projector was set by agreement with VASP, so a repeat in VASP isn't wholly independent. "}, "run_times": ["melt and quench of 2 cells with the learned potential PET-MAD, 64 runs (164 atoms): 2,202 to 6,378 s each on 4 vCPUs (AMD EPYC, Intel Xeon).", "r²SCAN relaxation in our DFT code, 128 runs (164 atoms): 132 to 704 s each on 16 vCPUs (AMD EPYC, Intel Xeon).", "HSE06 single point in our DFT code, 4 runs (164 atoms): 435 to 778 s each on 16 vCPUs (AMD EPYC)."]}